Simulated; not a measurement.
{"material": "anatase TiO₂ with 1 Mg for Ti and 2 Ta for Ti in 16 formula units, in the lowest arrangement found, stress-free", "wanted": "its permittivity, soft modes and gap, as a capacitor's dielectric", "series": ["anatase TiO₂ with 1 Mg for Ti in 16 formula units, made neutral, in the lowest arrangement found, stress-free: what makes it neutral changes", "anatase TiO₂ with 1 Mg for Ti and 2 M for Ti in 16 formula units, in the lowest arrangement found, stress-free: M changes", "anatase TiO₂ with n times 1 Mg for Ti and 2 Ta for Ti, in the lowest arrangement found, stress-free: the share changes", "anatase TiO₂ with 1 M for Ti and 2 Ta for Ti in 16 formula units, in the lowest arrangement found, stress-free: M changes"], "method": "Plane-wave PAW DFT in VASP 6.6.1 (a patched build, r10), at 0 K and without spin, in a neutral periodic cell, Ti₁₃MgTa₂O₃₂. It has a cutoff of 600 eV, mostly the GW potentials, a correction for Pulay stress, and 4 k-points, moved a quarter of a step off Γ. The learned potential PET-MAD relaxed all 23 distinct arrangements of the added and missing atoms. It then searched for distortions from 197 shaken starts, and PBEsol relaxed its lowest 6 minima and went on from the lowest. The arrangements had two searches, of which the second and longer favoured symmetric ones, and replaced the first only if PBEsol put it 3 meV per formula unit lower. As the cell repeats, its added Mg and Ta atoms form endless sheets of sites under 4 Å apart. Each functional relaxed the atoms and the lattice itself, and went on downhill wherever a vibration at Γ was unstable, alone or with a strain, whose stiffness was taken from the learned potential. So only distortions with this cell's period were tried. Force constants are by central differences: along all 141 directions in PBEsol, and along the soft and polar ones (24 in r²SCAN+rVV10 and 24 in the LDA) in the others, with PBEsol's between the rest. Optical permittivities and Born charges are by perturbation theory, which VASP doesn't have for meta-GGAs. So each permittivity that is labelled r²SCAN+rVV10 has that functional's structure and forces, but PBEsol's optical part and Born charges on that structure. For fields of 1 MV/cm, the atoms are relaxed at fixed strain under the field's forces on their zero-field Born charges, with the symmetry that the field leaves. Gaps are on a finer mesh through Γ. A hybrid's is for the r²SCAN+rVV10 structure, as PBEsol's gap there plus the hybrid's change from it on a coarse mesh. The dielectric-dependent hybrid is PBE0 with its share of exact exchange set to 1 over PBEsol's mean optical permittivity there.", "definitions": "Permittivities are relative and at fixed strain, for one domain with classical ions at 0 K, and have no part from moving walls, hopping defects or carriers. a, b and c are the conventional axes of the ideal anatase structure, as this cell deforms them. Where it shears them, values along a, b and c are along the three perpendicular directions that lie nearest to them. A mean is a third of the trace. A numerical range is for every force constant being 0.1 eV/Å² stiffer or softer, and a permittivity is given as over a value where a direction that carries a dipole is too flat to resolve. The permittivity between two fields is the change in electric displacement over the change in field, each applied to the relaxed cell. An axis's soft mode is the lowest transverse vibration that gives at least a tenth of the ions' permittivity along it, or else the one that gives most. Where several give about a tenth, a slight change in the forces can change which that is. A negative frequency is an imaginary one. A polar distortion is one that allows a polarisation which the ions on their ideal sites wouldn't, and may be only a dopant's off-centring. Shifts are from the nearest ideal sites, less the anions' mean shift. Their polarisation has no part from the electrons, and includes that of the atoms that move around a dopant or vacancy, which isn't ferroelectricity. Space groups hold within 0.012 Å, and coordinations are Hoppe's effective ones. A cell's framework is the bonds of the cations on Ti's sites, up to 1.3 times each one's mean length. The cell counts as its phase while it keeps most of the ideal framework's bonds, gains few others, and keeps roughly its shape, so it may be tilted, distorted, or rebuilt around a dopant.", "known_errors": ["Against measurements, where the first method is judged by marks that were set beforehand. In these checks alone, a cell with any polar distortion counts as having a 1/ε of 0, since none of the measured crystals is ferroelectric.", "1/ε of rutile, anatase, SnO₂ and GeO₂ at room temperature, in r²SCAN+rVV10, PBEsol and the LDA: 7 values are off by a mean 27%, 31% and 21%, or with signs −23%, −31% and −19% (mark 20%). That misses.", "1/ε of rutile, titanates and BaZrO₃ under 50 K, in r²SCAN+rVV10, PBEsol and the LDA: 6 values are off by a mean 32%, 49% and 31%, or with signs −27%, −49% and −2.7% (mark 20%). That misses.", "1/ε between undoped oxides or their axes, in r²SCAN+rVV10, PBEsol and the LDA: 20 changes are off by 23%, 24% and 26% of their mean size (mark 50%); the sign is right in 20, 20 and 20 of 20 (mark 80%). That passes. Scored again afterwards, with each polar cell's own permittivity: 20 changes are off by 24%, 26% and 26% of their mean size; the sign is right in 20, 19 and 20 of 20.", "1/ε with doping or alloying, in rutile, perovskites and MgO, where Al in rutile has only a sign, in r²SCAN+rVV10, PBEsol and the LDA: 7 changes are off by 132%, 122% and 136% of their mean size (mark 50%); the sign is right in 8, 5 and 7 of 10 (mark 80%). That misses. Scored again afterwards, with each polar cell's own permittivity: 7 changes are off by 62%, 72% and 63% of their mean size; the sign is right in 8, 6 and 7 of 10.", "SrTiO₃'s permittivity between ±1 MV/cm at room temperature, from a fit that is probably extrapolated, and which of two directions in rutile a field lowers more, in r²SCAN+rVV10, PBEsol and the LDA: 1 value is off by 39%, 54% and 17%, or with signs 39%, 54% and 17% (mark 30%); the sign is right in 1, 1 and 1 of 1 (mark 100%). That misses.", "Undoped oxides' soft modes at room temperature, in r²SCAN+rVV10, PBEsol and the LDA: 11 values are off by a mean 17%, 27% and 15%, or with signs −14%, −27% and −9% (mark 15%). That misses.", "Undoped oxides' lattice constants at room temperature, in r²SCAN+rVV10, PBEsol and the LDA: 12 values are off by a mean 0.2%, 0.3% and 1.2%, or with signs −0.2%, −0.3% and −1.2% (mark 0.5%). That passes.", "Undoped oxides' optical permittivity, which for the first method is PBEsol's on its structure, in r²SCAN+rVV10, PBEsol and the LDA: 7 values are off by a mean 15%, 16% and 15%, or with signs 15%, 16% and 15% (mark 10%). That misses.", "Undoped oxides' gaps, mostly optical ones, in HSE06, the dielectric-dependent hybrid, r²SCAN+rVV10, PBEsol and the LDA: 18 values are off by a mean 8%, 6%, 29%, 42% and 40%, or with signs −2.6%, 3.0%, −29%, −42% and −40% (mark 10%); 11 changes are off by 38%, 20%, 38%, 48% and 43% of their mean size (mark 50%); the sign is right in 10, 11, 10, 9 and 10 of 11 (mark 80%). That passes.", "A ferroelectric cell's permittivity is that of one frozen domain. So a dopant or strain that makes it more polar can lower it here, and yet raise it at room temperature, by bringing the Curie point nearer. No such permittivity has a check against measurements.", "A finer k-mesh moved a soft mode's force constant by up to 0.1 eV/Å² in rutile, anatase and SrTiO₃, which is about 3% of a permittivity of 100, and 30% of one of 1,000. Equivalent axes can differ by as much. Four cases were repeated whole on finer meshes, which moved their gaps by under 1%.", "In the first 63 repeats in Quantum ESPRESSO, with other potentials, PBEsol's 1/ε differed by a median 3%. Soft crystals differed more: KTaO₃'s permittivity was about 330 here and 2,500 there, and BaO's 109 and 75.", "A doped cell is one arrangement, and not an average over them. So the arrangement, and the cell's shape, can decide the sign of a change, and of a trend with the share.", "The learned potential slightly favours polar forms. Of the first 135 cells that were searched again from another seed, two ended lower, by 1 and 4 meV per formula unit. "], "static_permittivity_along_a_b_c": {"r²SCAN+rVV10": [55.4, 55.4, 23.2], "PBEsol": [63.2, 63.2, 24.5], "LDA": [50.3, 50.3, 23.0]}, "mean_static_permittivity": {"r²SCAN+rVV10": 44.7, "PBEsol": 50.3, "LDA": 41.2}, "optical_permittivity_along_a_b_c": {"PBEsol on the r²SCAN+rVV10 structure": [6.39, 6.39, 5.79], "PBEsol": [6.38, 6.38, 5.78], "LDA": [6.41, 6.41, 5.8]}, "along b (the most polarisable axis in PBEsol)": {"static_permittivity's_numerical_range": {"r²SCAN+rVV10": [54.5, 56.4], "PBEsol": [61.8, 64.7], "LDA": [49.5, 51.1]}, "permittivity_between_fields_of_±1_MV_per_cm": {"r²SCAN+rVV10": 54.7, "PBEsol": 61.7, "LDA": 50.2}, "polarisation_gained_in_each_field_uC_per_cm2": {"r²SCAN+rVV10": [4.75, 4.75], "PBEsol": [5.38, 5.38], "LDA": [4.36, 4.36]}, "energy_stored_in_each_field_J_per_cm3": {"r²SCAN+rVV10": [2.36, 2.36], "PBEsol": [2.65, 2.65], "LDA": [2.17, 2.17]}}, "soft_mode_along_a_b_c_per_cm": {"r²SCAN+rVV10": [250, 250, 325], "PBEsol": [100, 100, 313], "LDA": [250, 250, 329]}, "its_share_of_the_ions'_permittivity": {"r²SCAN+rVV10": [0.46, 0.46, 0.52], "PBEsol": [0.14, 0.14, 0.52], "LDA": [0.45, 0.45, 0.4]}, "the_cell's_lowest_and_highest_optical_vibration_per_cm": {"PBEsol": [62, 852]}, "gap_eV": {"r²SCAN+rVV10": 2.59, "PBEsol": 2.19, "LDA": 2.16, "HSE06": 3.74, "dielectric-dependent hybrid": 3.66}, "dielectric-dependent_hybrid's_share_of_exact_exchange": 0.162, "space_group": {"r²SCAN+rVV10": "P-4m2", "PBEsol": "P-4m2", "LDA": "P-4m2"}, "a_b_c_A": {"r²SCAN+rVV10": [3.793, 3.793, 9.627], "PBEsol": [3.789, 3.789, 9.664], "LDA": [3.76, 3.76, 9.577]}, "angles_deg": {"r²SCAN+rVV10": [90.0, 90.0, 90.0], "PBEsol": [90.0, 90.0, 90.0], "LDA": [90.0, 90.0, 90.0]}, "volume_per_formula_unit_A3": {"r²SCAN+rVV10": 34.62, "PBEsol": 34.68, "LDA": 33.86}, "mean_polar_shift_of_Ti_along_a_b_c_A": {"r²SCAN+rVV10": [0.0, 0.0, 0.0], "PBEsol": [0.0, 0.0, 0.0], "LDA": [0.0, 0.0, 0.0]}, "what_explains_them_in_r²SCAN+rVV10": {"by_element": {"Ti": {"mean_bond_A": 1.947, "shortest_bond_A": 1.856, "coordination": 5.9, "largest_shift_A": 0.07, "mean_PBEsol_born_charge_along_a_b_c_e": [6.54, 6.54, 5.46]}, "Mg": {"mean_bond_A": 2.021, "shortest_bond_A": 1.984, "coordination": 5.7, "largest_shift_A": 0.0, "mean_PBEsol_born_charge_along_a_b_c_e": [2.37, 2.37, 2.51]}, "Ta": {"mean_bond_A": 1.969, "shortest_bond_A": 1.923, "coordination": 5.9, "largest_shift_A": 0.04, "mean_PBEsol_born_charge_along_a_b_c_e": [6.36, 6.36, 6.91]}, "O": {"largest_shift_A": 0.15, "mean_PBEsol_born_charge_along_a_b_c_e": [-3.13, -3.13, -2.73]}}, "framework's_bonds": {"ideal": 96, "lost": 0, "new": 0}, "valence_edge": {"over_the_mean_potential_at_the_oxygen_cores_eV": 122.28, "elements'_shares": {"O": 0.96}}, "conduction_edge": {"over_the_mean_potential_at_the_oxygen_cores_eV": 124.87, "elements'_shares": {"Ti": 0.97}}}, "changes": {"from": "anatase TiO₂, stress-free", "1000 over the mean static permittivity": {"r²SCAN+rVV10": 1.4, "PBEsol": 0.6, "LDA": 1.9, "methods_agree_on_the_sign": "yes"}, "the permittivity between fields of ±1 MV/cm along the most polarisable axis": {"r²SCAN+rVV10": -2.6, "PBEsol": -0.9, "LDA": -2.9, "methods_agree_on_the_sign": "too close to tell"}, "the gap, in eV": {"r²SCAN+rVV10": 0.04, "PBEsol": 0.05, "LDA": 0.05, "HSE06": 0.05, "dielectric-dependent hybrid": 0.16, "methods_agree_on_the_sign": "yes"}}, "a_further_search": "A search three times as long as the first, from another seed, ended no more than 0.5 meV per formula unit lower in PBEsol.", "r²SCAN+rVV10_structure": {"cell_A": [[7.585, 0.0, 0.0], [0.0, 7.585, 0.0], [0.0, 0.0, 9.627]], "fractional_positions": {"Ti": "0.0080 0.0000 0.0023; 0.2500 0.2420 0.4977; 0.0021 0.2479 0.2500; 0.9976 0.5000 0.0074; 0.2500 0.7580 0.4977; 0.0021 0.7521 0.2500; 0.4920 0.0000 0.0023; 0.7500 0.2524 0.4926; 0.4979 0.2479 0.2500; 0.5024 0.5000 0.0074; 0.7500 0.7476 0.4926; 0.4979 0.7521 0.2500; 0.7500 0.5000 0.7500", "Mg": "0.2500 0.0000 0.7500", "Ta": "0.2500 0.5000 0.7453; 0.7500 0.0000 0.7547", "O": "0.9980 0.0000 0.2117; 0.2500 0.2534 0.6990; 0.9990 0.2512 0.4553; 0.2500 0.0000 0.9739; 0.2500 0.0000 0.5261; 0.9988 0.2510 0.0447; 0.2500 0.2520 0.2883; 0.9966 0.0000 0.8010; 0.9979 0.5000 0.2079; 0.2500 0.7466 0.6990; 0.9990 0.7488 0.4553; 0.2500 0.5000 0.9583; 0.2500 0.5000 0.5359; 0.9988 0.7490 0.0447; 0.2500 0.7480 0.2883; 0.9977 0.5000 0.7941; 0.5020 0.0000 0.2117; 0.7500 0.2523 0.7059; 0.5010 0.2512 0.4553; 0.7500 0.0000 0.9641; 0.7500 0.0000 0.5417; 0.5012 0.2510 0.0447; 0.7500 0.2521 0.2921; 0.5034 0.0000 0.8010; 0.5021 0.5000 0.2079; 0.7500 0.7477 0.7059; 0.5010 0.7488 0.4553; 0.7500 0.5000 0.9572; 0.7500 0.5000 0.5428; 0.5012 0.7490 0.0447; 0.7500 0.7479 0.2921; 0.5023 0.5000 0.7941"}}, "run_times": ["a search with the learned potential PET-MAD, 2 runs (48 atoms): 189 to 359 s each on 16 vCPUs (AMD EPYC, Intel Xeon).", "a search with the learned potential PET-MAD (48 atoms): 287 s on 32 vCPUs (AMD EPYC).", "PBEsol relaxation in VASP, 13 runs (48 atoms): 196 to 485 s each on 32 vCPUs (AMD EPYC, Intel Xeon).", "PBEsol forces on displaced atoms in VASP, 2 runs (48 atoms): 2,239 to 2,611 s each on 32 vCPUs (AMD EPYC).", "r²SCAN+rVV10 relaxation in VASP (48 atoms): 1,194 s on 32 vCPUs (AMD EPYC).", "PBEsol permittivity and Born charges by perturbation theory in VASP, 2 runs (48 atoms): 2,217 to 3,381 s each on 32 vCPUs (AMD EPYC, Intel Xeon).", "r²SCAN+rVV10 forces on displaced atoms in VASP, 3 runs (48 atoms): 937 to 1,740 s each on 32 vCPUs (AMD EPYC).", "r²SCAN+rVV10 relaxation under constant forces in VASP (48 atoms): 1,452 s on 32 vCPUs (AMD EPYC).", "r²SCAN+rVV10 levels on a fine mesh in VASP (48 atoms): 927 s on 32 vCPUs (Intel Xeon).", "PBEsol relaxation under constant forces in VASP (48 atoms): 342 s on 32 vCPUs (AMD EPYC).", "PBEsol levels on a fine mesh in VASP, 2 runs (48 atoms): 642 to 1,285 s each on 32 vCPUs (AMD EPYC, Intel Xeon).", "LDA relaxation in VASP (48 atoms): 1,216 s on 32 vCPUs (AMD EPYC).", "LDA forces on displaced atoms in VASP, 2 runs (48 atoms): 247 to 743 s each on 32 vCPUs (AMD EPYC).", "LDA permittivity and Born charges by perturbation theory in VASP (48 atoms): 1,683 s on 32 vCPUs (AMD EPYC).", "LDA relaxation under constant forces in VASP (48 atoms): 426 s on 32 vCPUs (AMD EPYC).", "LDA levels on a fine mesh in VASP (48 atoms): 1,002 s on 32 vCPUs (AMD EPYC).", "HSE06 single point in VASP (48 atoms): 3,435 s on 32 vCPUs (AMD EPYC).", "dielectric-dependent hybrid single point in VASP (48 atoms): 2,115 s on 32 vCPUs (Intel Xeon)."]}